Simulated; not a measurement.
{"formula": "Cr2N", "space_group": "I4_1/amd", "property": "Bader charges", "method": {"name": "r²SCAN, with Bader's analysis of the density", "program": "our DFT code", "known_error": "In our tests on over 100 crystals, our DFT code's and VASP's mean charges of an element differed by 0.01 e in the median, and by about 0.3 e at most, in perchlorates, where our DFT code's match a calculation with all the electrons."}, "notes": ["A Bader charge is not an oxidation state: in a salt it's usually smaller, and in an alloy it also counts how the atoms share the space.", "Our own script averages the atoms' charges, and gives any maximum of the density on a bond between two like atoms of a non-metal or metalloid to those atoms.", "Electrons between the atoms, as in an electride, count as an atom's unless the density has a maximum there.", "The remaining notes are on the crystal's structure and ground state.", "A non-collinear magnetic order, of which none was calculated, may be lower.", "r²SCAN can give a metal moments that are too large, or that the real one lacks, and can choose the wrong order.", "r²SCAN puts the magnetic metals Cr, Fe and Co too low in energy beside many of their compounds, so this crystal's energy above the hull may be too high."], "caution": "The crystal's structure or ground state is in some doubt; see the notes after the results.", "values": {"mean_charges_e": {"Cr": 0.85, "N": -1.69}, "mean_basin_volumes_Å3": {"Cr": 12.1, "N": 9.9}}, "structure": {"origin_choice": 2, "cell": {"a": 4.036, "c": 8.354}, "sites": [["Cr", "8e", 0, 0.25, 0.1113], ["N", "4a", 0, 0.75, 0.125]], "relaxed_in": "r²SCAN", "starting_structure": "a calculated one from the Alexandria database"}, "ground_state": {"method": "r²SCAN", "program": "our DFT code", "energy_above_hull_meV_per_atom": 153, "magnetic_order": "antiferromagnetic"}, "notes_on_the_results": {"notes": ["The remaining notes are on the crystal's structure and ground state.", "Another structure of this formula, one built by analogy with a form of Mn₂N, in space group Pbcn, lies 26 meV per atom below the crystal.", "Another structure of this formula, a measured one (COD 4311894) in space group P-31m, lies 15 meV per atom below the crystal."]}, "run_times": {"this_property": ["Our DFT code, r²SCAN single point with Bader charges (6 atoms, 12×12×12 k-mesh, spin-polarised): 64 s on 4 vCPUs (Intel Xeon)."]}}